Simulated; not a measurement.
{"formula": "Sr4Te2SeS", "space_group": "P2/m", "property": "infrared spectrum", "method": {"name": "r²SCAN+rVV10, from the harmonic vibrations at Γ and the Born charges, with the response to a field in r²SCAN", "program": "dft", "known_error": "In our tests of r²SCAN on 200 measured infrared and Raman lines of 41 crystals, half of the frequencies were within 1.6% and nine in ten within 7%, soft ones worst, but no intensity was compared with a measurement."}, "notes": ["By symmetry, the optical modes are 4Ag + 2Bg, seen in Raman spectra alone; and 5Au + 10Bu, seen in infrared spectra alone.", "Only a few kinds of bond are examined in naming a mode's motion, so it may also stretch others.", "The lines are at their harmonic, transverse frequencies. Stability away from Γ wasn't calculated. Intensities are areas, averaged over directions and for a mole of the formula as it's written. A relative one has the largest as 100, and is null where symmetry forbids the line. Brackets give the direction of the field that is absorbed. Only the main shares of the kinetic energy are given.", "The values leave out spin–orbit coupling.", "The remaining notes are on the crystal's structure and ground state.", "The gap in r²SCAN+rVV10 is typically 20 to 30% too narrow, by our tests.", "With spin–orbit coupling a gap in r²SCAN+rVV10 is usually too narrow, so it needn't be nearer the real one than the gap without."], "caution": "Some of these results are doubtful; see the notes after them.", "values": {"infrared_active_lines": 15, "strongest_line_cm-1": 162, "its_intensity_km_per_mol": 298, "total_intensity_km_per_mol": 1786, "highest_polar_longitudinal_frequency_cm-1": 223, "lines": [{"frequency_cm-1": 60, "symmetry": "Bu (⊥ b)", "relative_intensity": 0, "raman_active": false, "kinetic_energy": "Sr 46%, Te 45%"}, {"frequency_cm-1": 60, "symmetry": "Au (∥ b)", "relative_intensity": 0, "raman_active": false, "kinetic_energy": "Te 49%, Sr 43%"}, {"frequency_cm-1": 86, "symmetry": "Bu (⊥ b)", "relative_intensity": 0, "raman_active": false, "kinetic_energy": "Te 65%, Sr 34%"}, {"frequency_cm-1": 93, "symmetry": "Bg", "relative_intensity": null, "raman_active": true, "kinetic_energy": "Sr 100%"}, {"frequency_cm-1": 94, "symmetry": "Ag", "relative_intensity": null, "raman_active": true, "kinetic_energy": "Sr 100%"}, {"frequency_cm-1": 105, "symmetry": "Au (∥ b)", "relative_intensity": 6, "raman_active": false, "kinetic_energy": "Te 56%, Se 35%"}, {"frequency_cm-1": 106, "symmetry": "Bu (⊥ b)", "relative_intensity": 13, "raman_active": false, "kinetic_energy": "Te 59%, Se 22%, Sr 15%"}, {"frequency_cm-1": 106, "symmetry": "Bg", "relative_intensity": null, "raman_active": true, "kinetic_energy": "Sr 100%"}, {"frequency_cm-1": 107, "symmetry": "Ag", "relative_intensity": null, "raman_active": true, "kinetic_energy": "Sr 100%"}, {"frequency_cm-1": 112, "symmetry": "Au (∥ b)", "relative_intensity": 23, "raman_active": false, "kinetic_energy": "Te 46%, Sr 36%"}, {"frequency_cm-1": 115, "symmetry": "Bu (⊥ b)", "relative_intensity": 20, "raman_active": false, "kinetic_energy": "Se 41%, Sr 28%, Te 28%"}, {"frequency_cm-1": 127, "symmetry": "Bu (⊥ b)", "relative_intensity": 56, "raman_active": false, "kinetic_energy": "Te 58%, Sr 30%"}, {"frequency_cm-1": 130, "symmetry": "Bu (⊥ b)", "relative_intensity": 54, "raman_active": false, "kinetic_energy": "Te 39%, Sr 34%, Se 25%"}, {"frequency_cm-1": 140, "symmetry": "Au (∥ b)", "relative_intensity": 67, "raman_active": false, "kinetic_energy": "Sr 52%, Se 35%", "motion": "stretches Sr–Se"}, {"frequency_cm-1": 141, "symmetry": "Bu (⊥ b)", "relative_intensity": 65, "raman_active": false, "kinetic_energy": "Sr 50%, Se 38%", "motion": "stretches Sr–Se"}, {"frequency_cm-1": 146, "symmetry": "Bu (⊥ b)", "relative_intensity": 49, "raman_active": false, "kinetic_energy": "Sr 57%, Se 25%, Te 18%", "motion": "stretches Sr–Se"}, {"frequency_cm-1": 159, "symmetry": "Ag", "relative_intensity": null, "raman_active": true, "kinetic_energy": "Sr 100%"}, {"frequency_cm-1": 162, "symmetry": "Au (∥ b)", "relative_intensity": 100, "raman_active": false, "kinetic_energy": "S 88%", "motion": "stretches Sr–S"}, {"frequency_cm-1": 166, "symmetry": "Ag", "relative_intensity": null, "raman_active": true, "kinetic_energy": "Sr 100%"}, {"frequency_cm-1": 181, "symmetry": "Bu (⊥ b)", "relative_intensity": 84, "raman_active": false, "kinetic_energy": "S 91%", "motion": "stretches Sr–S"}, {"frequency_cm-1": 185, "symmetry": "Bu (⊥ b)", "relative_intensity": 62, "raman_active": false, "kinetic_energy": "S 89%", "motion": "stretches Sr–S"}]}, "structure": {"cell": {"a": 7.82, "b": 4.514, "c": 7.861, "beta": 109.36}, "sites": [["Sr", "2m", 0.2478, 0, 0.7316], ["Sr", "2n", 0.2606, 0.5, 0.2706], ["Te", "1a", 0, 0, 0], ["Te", "1e", 0.5, 0.5, 0], ["Se", "1f", 0, 0.5, 0.5], ["S", "1g", 0.5, 0, 0.5]], "relaxed_in": "r²SCAN+rVV10", "starting_structure": "a calculated one from the Alexandria database"}, "ground_state": {"method": "r²SCAN+rVV10", "program": "dft", "energy_above_hull_meV_per_atom": 32, "magnetic_order": "none"}, "notes_on_the_results": {"notes": ["The second strongest line, at 181 cm⁻¹, is 84% as strong as the strongest, so a small error could make them change places.", "The Born charges, as means over directions and each element's atoms, are 2.36 for Sr, −2.24 for Te, −2.42 for Se and −2.55 for S."]}, "run_times": {"this_property": ["r²SCAN+rVV10 finite-difference Γ-point phonons with their ground state (8 atoms, 54 k-points): 32 s on 16 vCPUs (AMD EPYC).", "r²SCAN DFPT permittivity and Born charges with their ground state (8 atoms, 54 k-points, further k-points of its own for the field's response): 30 s on 16 vCPUs (Intel Xeon).", "Together these used 17 vCPU-minutes."]}}